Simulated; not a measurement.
{"material": "amorphous La₆₂Hf₃₈ oxynitride with 10% N", "nominal_atomic_percent": {"Hf": 14.56, "La": 23.76, "N": 6.17, "O": 55.51}, "how_its_cells_were_made": "The learned potential PET-MAD-S 1.6 cooled 6 melts of about 101 atoms (starting temperature 4200 to 4500 K) at 93 to 98 K/ps, with its pressure corrected to DFT's, to 45% of their starting temperature, and then to 300 K in a few ps. VASP, in r²SCAN+rVV10 without spin, then relaxed each glass's atoms and volume at 0 K. Springs kept the hot anions from pairing. So fast a quench leaves more disorder than a real glass has, and the composition may really crystallise or unmix.", "cell": "Number 6 of 6. One cell's values scatter about the glass's.", "atoms_in_the_cell": {"Hf": 14, "La": 24, "N": 6, "O": 55}, "structure": {"method": "A learned potential's quench, last relaxed in r²SCAN+rVV10 by our DFT code.", "cubic_cell_side_angstrom": 11.492, "positions_angstrom": {"Hf": [[9.56, 2.33, 2.32], [3.21, 7.89, 8.14], [10.08, 8.07, 2.44], [7.07, 6.57, 2.04], [1.64, 7.91, 1.76], [2.87, 10.08, 10.44], [2.51, 3.99, 5.87], [9.04, 9.32, 11.36], [4.0, 6.55, 11.11], [8.85, 6.93, 8.42], [6.87, 0.54, 6.4], [6.06, 0.97, 2.46], [6.01, 3.75, 0.84], [11.43, 6.18, 7.13]], "La": [[9.64, 4.85, 11.12], [2.02, 4.44, 9.22], [11.46, 1.63, 10.06], [1.33, 4.35, 1.55], [8.88, 3.47, 7.85], [0.32, 11.2, 1.58], [6.77, 3.54, 4.51], [0.27, 7.99, 9.9], [5.33, 9.53, 0.97], [4.28, 6.04, 3.95], [10.59, 5.15, 4.13], [11.07, 1.66, 5.61], [6.0, 9.68, 8.78], [8.65, 10.79, 3.81], [3.11, 1.61, 3.75], [2.36, 11.32, 7.09], [5.37, 5.38, 7.49], [4.64, 9.53, 5.03], [3.4, 1.58, 0.17], [0.92, 8.92, 5.07], [7.71, 7.6, 5.36], [9.73, 10.51, 7.7], [8.0, 1.09, 10.83], [4.83, 1.83, 8.68]], "N": [[2.11, 6.48, 0.3], [4.38, 11.36, 10.05], [4.2, 8.44, 10.08], [1.87, 9.49, 8.81], [7.57, 2.24, 1.77], [9.09, 2.94, 9.97]], "O": [[6.09, 7.76, 3.57], [6.94, 10.1, 5.5], [2.82, 7.8, 3.37], [6.16, 1.13, 4.42], [3.68, 3.64, 7.58], [1.77, 1.89, 1.87], [9.96, 10.62, 10.06], [1.97, 1.92, 5.86], [5.35, 7.16, 1.02], [0.4, 9.22, 2.89], [5.94, 2.37, 10.78], [6.72, 2.6, 6.87], [7.43, 0.18, 8.34], [10.46, 4.03, 1.88], [8.38, 7.88, 1.24], [9.61, 8.78, 4.32], [1.43, 4.11, 4.02], [4.36, 0.03, 1.88], [6.36, 5.62, 5.43], [2.5, 2.17, 9.51], [8.73, 6.44, 3.33], [9.26, 3.15, 4.31], [9.42, 5.88, 6.53], [3.33, 5.87, 6.06], [9.25, 7.63, 10.24], [0.01, 6.58, 2.41], [0.15, 10.88, 6.22], [10.64, 8.07, 7.75], [6.04, 4.9, 2.69], [10.5, 5.6, 8.99], [10.17, 1.3, 0.67], [2.85, 8.99, 6.42], [1.49, 0.07, 11.09], [4.16, 3.6, 4.68], [4.8, 2.57, 2.04], [7.54, 5.44, 8.59], [7.21, 9.98, 10.93], [10.62, 1.51, 7.88], [3.85, 5.98, 9.16], [6.89, 10.69, 2.25], [2.91, 10.98, 4.7], [1.53, 6.71, 8.29], [2.61, 9.42, 0.89], [5.12, 7.94, 7.26], [0.37, 6.73, 5.32], [4.27, 4.5, 0.07], [9.58, 10.08, 1.71], [7.96, 8.55, 7.71], [4.93, 11.42, 6.99], [7.45, 5.18, 0.54], [0.7, 4.28, 6.95], [11.15, 8.48, 0.55], [8.84, 0.53, 5.9], [0.5, 3.8, 10.95], [10.51, 0.86, 3.38]]}}, "density": {"method": "The volume that VASP's r²SCAN+rVV10 gave after the learned potential's quench.", "known_error": "It was 4% from the measured density (root mean square) in 45 oxide glasses and dense films.", "g_per_cm3": 7.44}, "thermal_conductivity": {"method": "Calculated by the harmonic theory of Allen and Feldman, in r²SCAN+rVV10 without spin, by our plane-wave PAW DFT code. That relaxed the cell's atoms again at its volume, to 0.003 eV/Å, and found its force constants by perturbation theory, at 500 eV and Γ. They were interpolated to 4×4×4 wavevectors, with the long-ranged forces of the Born charges. A mode's diffusivity sums its couplings to the others by the heat flux, and we gave that sum's delta function a Gaussian's standard deviation of 0.88 meV, which is four spacings of the lower half of the modes. The modes have Bose–Einstein statistics, and the structure is frozen at every temperature. Anharmonicity, the long free paths of sound waves, any electrons' heat and a film's interfaces are left out.", "known_error": "It usually reads low, and it failed its check on films. For about 55 bulk oxide glasses at room temperature, it gave a median 0.8 of the measured value, and 0.65 to 1.1 for eight in ten. About a quarter of those were measured as diffusivities, which we multiplied by our own heat capacities. For 19 oxide and nitride films the median was 0.8 too, but that range was 0.5 to 1.6, and it predicted the changes between one laboratory's films no better than assuming none. In–Zn and In–Ga–Zn oxides read 0.45 to 0.75, and no oxide of Hf or Zr could be checked. Other temperatures are nearly unchecked, and the cold values can be much lower still, as Si₃N₄'s was at 100 K.", "at_300_k_w_per_m_k": 0.764, "along_x_y_and_z_at_300_k_w_per_m_k": [0.745, 0.751, 0.796], "by_temperature_w_per_m_k": {"100 K": 0.431, "150 K": 0.567, "200 K": 0.66, "250 K": 0.722, "300 K": 0.764, "400 K": 0.814, "500 K": 0.84, "600 K": 0.855}}, "dielectric_response": {"method": "Perturbation theory in r²SCAN+rVV10 by our DFT code, on a shifted 2×2×2 mesh, with the ions' part from the harmonic modes at Γ. One soft mode can dominate that part in a cell.", "known_error": "These weren't themselves checked against measurements. In 356 oxide cells both constants were a median 2% above those of a method in VASP, whose static constant erred by about 25% against measured oxides. That one was 1.6 to 1.8 times too high for five of nine films with much La or Zr, and only 0.4 to 0.6 of the four highest measured constants, those of Nb₂O₅, SrTa₂O₆, LaLuO₃ and a bismuth borate.", "electronic_dielectric_constant": 4.63, "static_dielectric_constant": 28.3, "mean_born_charges_e": {"Hf": 4.63, "La": 4.16, "N": -3.08, "O": -2.66}}, "run_times": ["r²SCAN+rVV10 relaxation, perturbation theory with a field and Allen–Feldman sums in our DFT code (99 atoms): 785 s on 16 vCPUs (AMD EPYC)."]}